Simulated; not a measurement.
{"formula": "As2O3", "space_group": "P2_1/c", "property": "large polarons", "method": {"name": "r²SCAN+rVV10, by Fröhlich's model and Feynman's solution of it, from the band masses, the Born charges and the vibrations at Γ, with the response to a field in r²SCAN", "program": "dft", "known_error": "In our tests on six simple semiconductors and halides, the electrons' coupling lay within 20% of the value that follows from measurements in five (listed by Devreese, arXiv:cond-mat/0004497) and was half of it in CuCl (whose measured phonon we took from memory), and holes, edges of d or f bands and compounds of Pb, Bi or Po weren't tested."}, "notes": ["Spin–orbit coupling is left out. Where an edge is made of the levels of As, other than s levels, it can change that carrier's mass severalfold, and the other values change with the mass.", "Masses are in electron masses, at the polar phonons' energy from each band edge, and α is the Fröhlich coupling. The model leaves out short-range forces, which can trap a carrier whatever its α.", "Here k is in the reciprocal vectors of the cell that is given.", "The remaining notes are on the crystal's structure and ground state.", "A real form can lie above another if it is made at high pressure or temperature. DFT can also misrank two forms, as r²SCAN puts rutile above anatase, and hcp Co above bcc.", "The gap in r²SCAN+rVV10 is typically 20 to 30% too narrow, by our tests."], "caution": "Some of these results are doubtful; see the notes after them.", "structure": {"cell": {"a": 8.027, "b": 4.553, "c": 10.67, "beta": 124.91}, "sites": [["As", "4e", 0.0542, 0.2282, 0.3755], ["As", "4e", 0.4208, 0.673, 0.3057], ["O", "4e", 0.0958, 0.611, 0.8145], ["O", "4e", 0.1675, 0.6377, 0.1314], ["O", "4e", 0.4606, 0.0525, 0.2865]], "relaxed_in": "r²SCAN+rVV10", "starting_structure": "a measured one from the Crystallography Open Database"}, "values": {"electron_frohlich_coupling": 2.22, "electron_polaron_binding_meV": 137, "electron_polaron_mass_m_e": 1.6, "hole_frohlich_coupling": 2.8, "hole_polaron_binding_meV": 178, "hole_polaron_mass_m_e": 3.0, "mean_longitudinal_polar_phonon_meV": 62}, "ground_state": {"method": "r²SCAN+rVV10", "program": "dft", "energy_above_hull_meV_per_atom": 7, "magnetic_order": "none"}, "notes_on_the_results": {"notes": ["ε∞ is 3.67 and ε₀ is 7.25, and 1/ε∞ − 1/ε₀, as a mean over directions, is 0.133. The longitudinal polar modes that screen most lie between 15 and 102 meV. One mean stands for them only roughly.", "Electrons, at a point near k = (0.5, 0.33, 0): the conductivity mass is 0.97, and α uses ⟨√m⟩² = 1.0. Summed over the polar modes, α is 2.22, and with a mean phonon of 60 meV the length √(ħ/2mω) is 7.8 Å. The polaron is bound by 137 meV, and its mass is 1.6. By direction and band, the masses run from about 0.61 to 2.3 or more, so one mass stands for them only roughly.", "Holes, at Γ: the conductivity mass is 1.7, and α uses ⟨√m⟩² = 1.7. Summed over the polar modes, α is 2.80, and with a mean phonon of 61 meV the length √(ħ/2mω) is 6.1 Å. The polaron is bound by 178 meV, and its mass is 3.0.", "The lowest vibration at Γ, at 24 cm⁻¹, is too near zero to tell whether the crystal would distort.", "The remaining notes are on the crystal's structure and ground state.", "The crystal lies 7 meV per atom above another structure of this formula, a measured one (COD 9009693) in space group P2_1/c too but with its atoms arranged differently."]}, "run_times": {"this_property": ["r²SCAN+rVV10 finite-difference Γ-point phonons with their ground state (20 atoms, 32 k-points): 2.1 min on 16 vCPUs (AMD EPYC).", "r²SCAN DFPT permittivity and Born charges with their ground state (20 atoms, 32 k-points, further k-points of its own for the field's response): 3 s on one H100 GPU.", "r²SCAN+rVV10 single point with band energies, 2 runs (20 atoms, 32 k-points): 13 s (bands at 105 k-points) and 16 s (bands at 197 k-points) on 16 vCPUs (AMD EPYC).", "r²SCAN+rVV10 single point with band energies (20 atoms, 32 k-points, bands at 1 k-point): 10 s on 4 vCPUs (AMD EPYC).", "Together these used 41 vCPU-minutes and 3 s of an H100."]}}